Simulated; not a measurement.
{"formula": "RbMgMnCl5", "space_group": "C2/c", "property": "relaxed structure and formation energy", "method": {"name": "r²SCAN+U+rVV10 (U = 1.7 eV on Mn)", "program": "dft", "known_error": "On oxides and halides with a U in our tests, it missed measured formation enthalpies by 0.03 eV per atom and volumes by 2% on average. Its competing phases and elements may have used any of our builds. Put on one zero, their energies agreed within 0.13 meV per atom in nine of ten, but about one magnetic run in fifty ended in another state."}, "notes": ["A learned potential took the relaxation's first steps, and DFT finished it. No distortion of lower symmetry was looked for, except any that an order of spins or orbitals brings, so the crystal may be unstable against one.", "The hull is built from a list of measured and predicted phases of these elements, in the same method. Most of those were relaxed by a learned potential and then loosely by DFT, which in a few left the potential's cell as it was.", "The energies of the metals with a U, and of O₂, F₂ and Cl₂, each have a shift that is fitted to measured formation enthalpies.", "A label such as Cl1 counts that element's sites, in the structure's order.", "The formation energy is relative to bcc Rb, hcp Mg, Mn's fitted energy and Cl₂'s fitted energy.", "Our list of phases has no other structure of this formula, so none was compared.", "Its gap is called direct or indirect in the zone of the magnetic cell, which is twice as large as the crystal's primitive cell and folds its bands.", "In our tests on five chlorides and bromides, the gap in r²SCAN with a U was up to 1.5 eV too narrow.", "r²SCAN+U+rVV10 can choose the wrong magnetic order, or give one to a crystal that really has none."], "values": {"formation_energy_eV_per_atom": -1.961, "energy_above_hull_meV_per_atom": 55, "band_gap_eV": 4.94, "gap_is_direct": true, "least_direct_gap_eV": 4.94, "density_g_per_cm3": 2.65, "volume_Å3_per_atom": 26.78, "magnetic_order": "antiferromagnetic", "kind_of_order_is_decided_in_this_method": true, "net_moment_μB_per_formula_unit": 0.0, "dimensions_of_bonding": 3, "is_polar": false, "nearest_neighbours_Å": {"Mn–Cl": 2.36, "Mg–Cl": 2.41, "Rb–Cl": 3.18}, "neighbours": {"Rb": "9 Cl (7 at 3.18 to 3.43 and 2 at 3.86 Å)", "Mg": "6 Cl (2 at 2.41, 2 at 2.52 and 2 at 2.62 Å) [MgCl₆ octahedron, angles 86 to 94°]", "Mn": "4 Cl (2 at 2.36 and 2 at 2.39 Å) [MnCl₄ tetrahedron, angles 102 to 117°]", "Cl1": "2 Mg at 2.41 Å (143° apart) and 1 Rb at 3.23 Å", "Cl2": "1 Mn at 2.36 Å, 1 Mg at 2.52 Å and 2 Rb at 3.18 and 3.43 Å", "Cl3": "1 Mn at 2.39 Å, 1 Mg at 2.62 Å and 2 Rb at 3.32 and 3.86 Å"}, "lowest_mixture_of_other_formulas": [{"formula": "RbMnCl3", "space_group": "P6_3/mmc", "share_of_atoms": 0.625, "formation_energy_eV_per_atom": -1.933, "structure_is_from": "the Materials Project"}, {"formula": "MgCl2", "space_group": "R-3m", "share_of_atoms": 0.375, "formation_energy_eV_per_atom": -2.155, "structure_is_from": "the Materials Project"}], "energy_above_that_mixture_meV_per_atom": 55}, "structure": {"cell": {"a": 8.563, "b": 11.676, "c": 9.144, "beta": 110.4}, "sites": [["Rb", "4e", 0, 0.3424, 0.25], ["Mg", "4a", 0, 0, 0], ["Mn", "4e", 0, 0.6866, 0.25], ["Cl", "4e", 0, 0.0659, 0.25], ["Cl", "8f", 0.1092, 0.1969, 0.5975], ["Cl", "8f", 0.1949, 0.429, 0.9442]], "relaxed_in": "r²SCAN+U+rVV10 (U = 1.7 eV on Mn)", "before_relaxation": {"source": "a calculated one from the Alexandria database", "space_group": "C2/c", "cell": {"a": 8.815, "b": 11.907, "c": 9.354, "beta": 111.8}, "sites": [["Rb", "4e", 0, 0.3383, 0.25], ["Mg", "4a", 0, 0, 0], ["Mn", "4e", 0, 0.6887, 0.25], ["Cl", "4e", 0, 0.062, 0.25], ["Cl", "8f", 0.1017, 0.1974, 0.5984], ["Cl", "8f", 0.1946, 0.43, 0.9297]]}}, "notes_on_the_results": {"notes": ["The lowest orders that were compared lie within 1 meV per magnetic atom of each other, so in this method the crystal would order only below about 10 K, if at all, unless other pairs of spins couple more strongly.", "Through its 6 Cl, Mg shares corners with 2 Mg (Mg–Cl–Mg 143°) and 4 Mn. Through its 4 Cl, Mn shares corners with 4 Mg. That count leaves out Rb.", "Occupations of the d shells' natural orbitals, out of 1 for each spin, with U = 1.7 eV on Mn: Mn, majority 1.00 × 3, 0.99 × 2 and minority 0.08, 0.07, 0.06, 0.04, 0.03."]}, "run_times": {"relaxation_and_ground_state": ["The learned potential PET-OMat, first guess at the structure, which DFT may not use (16 atoms): 17 s on 4 vCPUs (Intel Xeon).", "r²SCAN+U+rVV10 single point, 14 runs (spin-polarised): from 6 s (16 atoms, 36 k-points, light settings) to 24 s (32 atoms, 18 k-points, light settings) on 16 vCPUs, summing to 3.4 min.", "r²SCAN+U+rVV10 single point, 4 runs (16 atoms, 24 k-points, spin-polarised, light settings): 18 to 28 s each on 4 vCPUs (Intel Xeon), summing to 86 s.", "r²SCAN+U+rVV10 relaxation (16 atoms, 3×3×3 k-mesh, spin-polarised, 5 steps): 26 s on 16 vCPUs (Intel Xeon).", "r²SCAN+U+rVV10 single point with band energies, 2 runs (32 atoms, 48 k-points, spin-polarised): 26 s (bands at 5 k-points) and 2.2 min (bands at 55 k-points) on 16 vCPUs (Intel Xeon).", "Together these used 1.8 vCPU-hours."]}}